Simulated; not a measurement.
{"formula": "Ca3La2PuN6", "space_group": "C2/m", "property": "electric field gradients and quadrupole couplings", "method": {"name": "r²SCAN", "program": "dft", "known_error": "In our tests on 74 crystals, none a known magnet or with a U, 83 quadrupole couplings lay typically 10% from the measured ones, but small ones can be far off, and in four salts with nearly degenerate d orbitals Fe's Mössbauer splittings were mostly 1.6 to 3 times too large."}, "notes": ["The gradients are for atoms at rest. Vzz is the tensor's principal value of largest size. A coupling is the size of eQVzz/h, for the isotope's tabulated quadrupole moment Q (Stone, IAEA, INDC(NDS)-0833, 2021). A site's number counts its element's sites in the structure's order.", "Spin–orbit coupling is left out, which can move the gradients at and beside Pu. In our tests it moved some heavy elements' by next to nothing, and Bi's in Bi₂Se₃ by over half.", "The gradients are those of the magnetic state, whose order, uneven filling of the orbitals or slight distortion can give a site a gradient or an asymmetry that the structure's symmetry forbids. Where it makes a site's atoms differ, the largest is given. An NQR line leaves out the hyperfine field of that order, which would split it.", "The remaining notes are on the crystal's structure and ground state.", "A partly filled 5f shell has several states in r²SCAN, and a calculation can end in one that is up to 0.1 eV per atom above the lowest, with another gap and another ranking of the magnetic orders.", "r²SCAN puts the filled 5f levels of plutonium too high and the empty ones too low, so the real gap may be much wider than r²SCAN's.", "r²SCAN can choose the wrong magnetic order, or give one to a crystal that really has none."], "caution": "The crystal's structure or ground state is in some doubt; see the notes after the results.", "values": {"sites": {"Ca1": {"Vzz_1e21_V_per_m2": 7.47, "asymmetry": 0.39, "isotope": "43Ca", "quadrupole_coupling_size_MHz": 7.37, "highest_NQR_line_MHz": 1.55}, "Ca2": {"Vzz_1e21_V_per_m2": -3.41, "asymmetry": 0.34, "isotope": "43Ca", "quadrupole_coupling_size_MHz": 3.36, "highest_NQR_line_MHz": 0.712}, "La": {"Vzz_1e21_V_per_m2": 13.1, "asymmetry": 0.39, "isotope": "139La", "quadrupole_coupling_size_MHz": 65.2, "highest_NQR_line_MHz": 13.8}, "Pu": {"Vzz_1e21_V_per_m2": null}, "N1": {"Vzz_1e21_V_per_m2": 1.41, "asymmetry": 0.05, "Vzz_axis": "towards a neighbouring Pu", "isotope": "14N", "quadrupole_coupling_size_MHz": 0.698, "highest_NQR_line_MHz": 0.533}, "N2": {"Vzz_1e21_V_per_m2": 1.66, "asymmetry": 0.6, "Vzz_axis": "at 16° to its shortest bond (to Pu)", "isotope": "14N", "quadrupole_coupling_size_MHz": 0.822, "highest_NQR_line_MHz": 0.74}}}, "structure": {"cell": {"a": 6.247, "b": 10.842, "c": 6.082, "beta": 110.09}, "sites": [["Ca", "2a", 0, 0, 0], ["Ca", "4g", 0, 0.3361, 0], ["La", "4h", 0, 0.1707, 0.5], ["Pu", "2d", 0, 0.5, 0.5], ["N", "4i", 0.2951, 0, 0.7076], ["N", "8j", 0.2292, 0.3485, 0.7332]], "relaxed_in": "r²SCAN", "starting_structure": "a calculated one from the Alexandria database"}, "ground_state": {"method": "r²SCAN", "program": "dft", "energy_above_hull_meV_per_atom": 40, "magnetic_order": "antiferromagnetic"}, "notes_on_the_results": {"notes": ["In 10²¹ V/m², Vzz comes out as +22.9 (asymmetry 0.01) at Pu. That isn't given as a value, since the f shell may be partly filled, and this calculation can't be relied on for which of its orbitals are filled.", "By Löwdin's projections, N1's p orbital along the axis of Vzz holds 1.30 electrons, and the two across it 1.37 each on average; N2's p orbital along the axis of Vzz holds 1.34 electrons, and the two across it 1.40 each on average. These counts move charge from anions to cations, so they compare only between sites with like neighbours, and to about 0.03 electron. In our tests an imbalance of under 0.2 electron followed the gradient poorly.", "The remaining notes are on the crystal's structure and ground state.", "The ground state's moments on plutonium are the spins alone, without the orbital moments that spin–orbit coupling brings. The real moments on plutonium, and their order, may be quite different, or they may vanish."]}, "run_times": {"this_property": ["r²SCAN single point with electric field gradients (24 atoms, 144 k-points, spin-polarised): 57 s on 16 vCPUs (Intel Xeon).", "r²SCAN single point (24 atoms, 144 k-points, spin-polarised): 74 s on 16 vCPUs (Intel Xeon).", "Together these used 35 vCPU-minutes."]}}